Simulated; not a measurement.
{"formula": "RbAu(SO4)2", "space_group": "P-1", "property": "electronic permittivity and Born charges", "method": {"name": "HSE06 perturbation theory, with the ions held, on the structure from r²SCAN", "program": "dft", "known_error": "In our tests of HSE06 on 19 crystals without moments, the electronic permittivity was typically 2% from the measured one, and at worst 35% too low."}, "notes": ["The indices and the reflectance, at normal incidence, hold well below the gap and above the vibrations, and the polarisability is by Clausius and Mossotti's relation. A single permittivity is a mean over directions, and the single index and the reflectance follow from the mean electronic permittivity. The principal indices are listed lowest first, and the birefringence is their spread.", "Tensors have x along a and y in the plane of a and b, and a Born tensor is that of the atom at its site's listed position, with a row for each direction of the field. An element's sites are numbered in the structure's order.", "The structure's stability wasn't tested in HSE06.", "The values leave out spin–orbit coupling.", "The remaining notes are on the crystal's structure and ground state.", "In our tests on compounds of Rh, Ir, Pd, Pt or Au with oxygen or a halogen, the gap in r²SCAN was typically 30 to 50% narrower than HSE06's, which may itself be too wide."], "values": {"electronic_permittivity": 2.93, "refractive_index": 1.71, "principal_refractive_indices": [1.498, 1.772, 1.842], "birefringence": 0.344, "reflectance_below_the_gap": 0.069, "electronic_polarisability_Å3_per_formula_unit": 16.6, "electronic_permittivity_tensor": [[3.34, 0.23, -0.1], [0.23, 2.46, 0.33], [-0.1, 0.33, 2.98]], "born_charges_e": [{"site": "Rb", "mean": 1.44, "tensor": [[1.23, 0.08, -0.01], [-0.01, 1.32, 0.18], [-0.04, -0.08, 1.77]]}, {"site": "Au", "mean": 2.21, "tensor": [[3.13, 0.92, -0.54], [0.51, 1.37, 0.5], [-0.14, 0.67, 2.13]]}, {"site": "S", "mean": 3.56, "tensor": [[4.31, -2.03, 0.99], [0.31, 2.72, 0.61], [-0.35, 0.57, 3.66]]}, {"site": "O1", "mean": -1.34, "tensor": [[-1.89, 0.16, -1.47], [-0.36, -0.68, -0.35], [-0.73, -0.07, -1.44]]}, {"site": "O2", "mean": -1.39, "tensor": [[-1.94, 1.27, 0.81], [0.4, -0.96, -0.24], [0.74, -0.56, -1.25]]}, {"site": "O3", "mean": -1.36, "tensor": [[-1.36, 0.17, 0.29], [-0.14, -0.93, 0.05], [0.62, 0.2, -1.77]]}, {"site": "O4", "mean": -1.31, "tensor": [[-1.3, -0.08, -0.34], [-0.47, -1.49, -0.4], [-0.19, -0.43, -1.14]]}]}, "structure": {"cell": {"a": 4.221, "b": 5.041, "c": 8.89, "alpha": 78.09, "beta": 89.04, "gamma": 74.19}, "sites": [["Rb", "1a", 0, 0, 0], ["Au", "1g", 0, 0.5, 0.5], ["S", "2i", 0.456, 0.614, 0.7363], ["O", "2i", 0.2162, 0.7369, 0.5951], ["O", "2i", 0.2474, 0.6015, 0.313], ["O", "2i", 0.3226, 0.4498, 0.8604], ["O", "2i", 0.4558, 0.1469, 0.2309]], "relaxed_in": "r²SCAN", "starting_structure": "a measured one from the Crystallography Open Database"}, "ground_state": {"method": "r²SCAN", "program": "dft", "energy_above_hull_meV_per_atom": 0, "magnetic_order": "none"}, "run_times": {"this_property": ["HSE06 single point (12 atoms, 30 k-points): 11 s on 16 vCPUs (AMD EPYC).", "HSE06 DFPT permittivity and Born charges with their ground state (12 atoms, 30 k-points, further k-points of its own for the field's response): 66 s on 16 vCPUs (AMD EPYC).", "Together these used 21 vCPU-minutes."]}}